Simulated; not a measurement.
{"material": "CuZn(110) on BaO(001) (rock salt structure)", "family": "metal films on oxides and halides", "design": {"metal": "CuZn(110)", "substrate": "BaO(001)"}, "interface": "CuZn(110) on BaO(001) (rock salt structure)", "metal_structure": "caesium chloride", "model": "A clean film on a clean face, at 0 K. It is strained to a common cell with at least six of its atoms to a layer, and never to a smaller one or a multiple of that, even where the two lattices match, so it usually meets the face at many different sites. The work of adhesion is the work to part them, or twice the metal's surface energy if that is less. The contact angle follows from it by the Young–Dupré equation.", "method": "r²SCAN+rVV10 with PAW at 450 eV, in the DFT code. The learned potential PET-MAD searched for the face's reconstruction and the film's placing, and DFT relaxed the lowest that it found, with the ceramic's lower half held and the film's outer layers rigid. There is no dipole correction. Each material's crystal and surface energy, and an insulator's band edges, were calculated once beforehand, and aren't among this design's timed runs.", "check_against_measurements": {"summary": "The work of adhesion was compared with published wetting, mostly read at second hand (Harding 1970, Ogino 1973, Li 1992, Gladkikh 2015, and others). Nearly all is of liquid drops, whose works were divided by 0.78, the median ratio of the liquids' measured tensions to the calculated surface energies. On 46 pairs, changes were 0.73 J/m² off, against 0.84 for predicting none, but changes of substrate alone were no better than predicting none, and Fe, Co and Ni on silica came out about 1 J/m² too low. So the least change is supported only for a change of metal. A single contact angle, fitted to all pairs, does better, at 0.60. Pairs that reacted in the laboratory were left out, though some are allowed here, such as Ti on MgO. The angle was not scored, and the height and the barrier are unchecked. Three pairs that were found later, on Y₂O₃ and BaTiO₃, were missed by 0.4 to 0.6 J/m², and leave those figures nearly as they are. Only 16 of the listed crystals were compared, so the rest are unchecked, as are films of Sb, Bi and compounds.", "properties": {"work of adhesion": {"bar": "missed, with an error in a change of 0.73 J/m² where at most 0.45 was allowed, and 73% of signs right where 80% were needed", "least_change_taken_as_resolved": "0.8 J/m²"}}, "failed": {"a work of adhesion's change between two substrates": "an error in a change of 0.68 J/m², against a bar of 0.45 and 0.60 for predicting no change"}}, "warnings": ["The film is perfectly ordered, and none of its elements is let gather at a face. Its contact angle is only formal."], "caution": "Some of these results are doubtful; see the notes after them.", "work_of_adhesion_J_per_m2": 0.79, "work_to_part_J_per_m2": 0.79, "work_to_part_before_sides_relax_J_per_m2": 1.37, "work_to_part_by_PET_MAD_J_per_m2": 0.56, "given_back_as_sides_relax_J_per_m2": {"film": 0.38, "ceramic": 0.21}, "contact_angle_degrees": 121, "metal_surface_energy_J_per_m2": 1.61, "ceramic_surface_energy_mean_of_both_faces_J_per_m2": 0.56, "first_layer_above_highest_ceramic_atom_angstrom": 2.76, "first_layer_to_nearest_ceramic_atom": {"Cu–Ba": {"least_angstrom": 3.53, "mean_angstrom": 3.68, "film_atoms": 4, "film_atoms_near_the_least": 4, "near_means_within_angstrom": 0.35}, "Cu–O": {"least_angstrom": 3.68, "mean_angstrom": 3.76, "film_atoms": 4, "film_atoms_near_the_least": 4, "near_means_within_angstrom": 0.35}, "Zn–Ba": {"least_angstrom": 3.23, "mean_angstrom": 3.27, "film_atoms": 4, "film_atoms_near_the_least": 4, "near_means_within_angstrom": 0.35}, "Zn–O": {"least_angstrom": 2.07, "mean_angstrom": 3.08, "film_atoms": 4, "film_atoms_near_the_least": 2, "near_means_within_angstrom": 0.35}}, "in_the_top_angstrom_of_a_cell_of_the_bare_face": "1 Ba and 1 O", "area_angstrom2": 45.7, "film_principal_strains": [0.0069, -0.0507], "angle_as_laid_between_film_shortest_in_plane_bond_and_face_shortest_repeat_degrees": 11.3, "k_mesh": [5, 3, 1], "electron_barrier_with_HSE06_edges_eV": 1.1, "ceramic_HSE06_gap_on_its_mesh_eV": 3.27, "barrier_range_over_the_middle_atoms_eV": 0.94, "barrier_definition": "The bulk's HSE06 conduction edge, lined up on the electrostatic potential at the slab's middle atoms, less the slab's r²SCAN+rVV10 Fermi level. The range is the span of those atoms' line-ups. That span is between single sites of a thin, relaxed slab, and isn't the mean's error. In 173 test designs the innermost atoms alone moved the mean by at most about 0.25 eV.", "bulk_HSE06_and_r2SCAN_edges_seconds_on_16_CPUs": 16, "crystals": ["CuZn is indexed in Pm-3m, with a = 2.906 Å, as DFT relaxed it. It started from the Crystallography Open Database's entry 9008814, which PET-MAD relaxed first."], "structure_relaxed_by_PET_MAD": {"cell_angstrom": [[3.902, 3.902, 0.0], [-3.902, 7.803, 0.0], [0.0, 0.0, 26.113]], "elements": ["Ba", "Ba", "Ba", "O", "O", "O", "Ba", "Ba", "Ba", "O", "O", "O", "Ba", "Ba", "Ba", "O", "O", "O", "Zn", "Zn", "Zn", "Zn", "Cu", "Cu", "Cu", "Cu", "Zn", "Zn", "Zn", "Zn", "Cu", "Cu", "Cu", "Cu", "Zn", "Zn", "Zn", "Zn", "Cu", "Cu", "Cu", "Cu", "Zn", "Zn", "Zn", "Zn", "Cu", "Cu", "Cu", "Cu"], "positions_angstrom": [[-1.952, 9.75, 5.5], [1.949, 5.848, 5.5], [-1.952, 5.848, 5.5], [-0.027, 3.886, 5.596], [-0.027, 7.787, 5.596], [3.875, 3.886, 5.596], [0.0, 0.0, 8.231], [-0.0, 3.902, 8.231], [-0.0, 7.803, 8.231], [1.951, 1.951, 8.231], [1.951, 5.852, 8.231], [-1.951, 5.852, 8.231], [1.946, 1.945, 10.949], [2.033, 5.78, 11.166], [-2.019, 5.93, 11.164], [0.093, 3.851, 11.333], [-0.053, 7.898, 11.323], [-3.884, 7.824, 10.756], [2.567, 5.417, 14.365], [4.256, 7.483, 13.332], [1.514, 10.371, 14.364], [3.581, 12.048, 13.324], [2.904, 2.909, 14.223], [5.046, 5.047, 14.221], [1.979, 7.884, 14.397], [3.984, 9.783, 14.4], [3.967, 3.975, 16.331], [5.916, 5.925, 16.431], [2.966, 8.866, 16.466], [1.054, 6.879, 16.468], [5.392, 8.328, 16.386], [3.509, 6.445, 16.428], [0.517, 9.303, 16.386], [2.536, 11.32, 16.429], [2.491, 5.448, 18.558], [4.442, 7.399, 18.558], [1.515, 10.326, 18.558], [3.466, 12.276, 18.558], [2.978, 3.01, 18.558], [4.929, 4.961, 18.558], [2.003, 7.887, 18.558], [3.954, 9.838, 18.558], [3.954, 3.985, 20.613], [5.905, 5.936, 20.613], [2.978, 8.862, 20.613], [1.028, 6.912, 20.613], [5.417, 8.375, 20.614], [3.466, 6.424, 20.614], [0.54, 9.35, 20.614], [2.491, 11.301, 20.614]]}, "structure_relaxed_by_DFT": {"cell_angstrom": [[3.902, 3.902, 0.0], [-3.902, 7.803, 0.0], [0.0, 0.0, 26.113]], "elements": ["Ba", "Ba", "Ba", "O", "O", "O", "Ba", "Ba", "Ba", "O", "O", "O", "Ba", "Ba", "Ba", "O", "O", "O", "Zn", "Zn", "Zn", "Zn", "Cu", "Cu", "Cu", "Cu", "Zn", "Zn", "Zn", "Zn", "Cu", "Cu", "Cu", "Cu", "Zn", "Zn", "Zn", "Zn", "Cu", "Cu", "Cu", "Cu", "Zn", "Zn", "Zn", "Zn", "Cu", "Cu", "Cu", "Cu"], "positions_angstrom": [[-1.952, 9.75, 5.5], [1.949, 5.848, 5.5], [-1.952, 5.848, 5.5], [-0.027, 3.886, 5.596], [-0.027, 7.787, 5.596], [3.875, 3.886, 5.596], [0.0, 0.0, 8.231], [0.0, 3.902, 8.231], [0.0, 7.803, 8.231], [1.951, 1.951, 8.231], [1.951, 5.852, 8.231], [-1.951, 5.852, 8.231], [1.957, 1.958, 10.946], [2.033, 5.801, 11.149], [-2.004, 5.937, 11.15], [0.106, 3.852, 11.322], [-0.054, 7.909, 11.322], [-3.893, 7.814, 10.74], [2.53, 5.394, 14.312], [4.278, 7.495, 13.358], [1.496, 10.336, 14.313], [3.593, 12.086, 13.359], [2.893, 2.886, 14.261], [5.027, 5.03, 14.27], [1.993, 7.865, 14.404], [3.965, 9.799, 14.407], [3.959, 3.964, 16.328], [5.911, 5.918, 16.438], [2.955, 8.87, 16.453], [1.059, 6.862, 16.454], [5.383, 8.314, 16.341], [3.513, 6.444, 16.343], [0.503, 9.288, 16.336], [2.538, 11.322, 16.347], [2.485, 5.444, 18.497], [4.436, 7.395, 18.497], [1.51, 10.321, 18.497], [3.461, 12.272, 18.497], [2.973, 3.005, 18.497], [4.924, 4.956, 18.497], [1.998, 7.882, 18.497], [3.948, 9.833, 18.497], [3.948, 3.981, 20.552], [5.899, 5.932, 20.552], [2.973, 8.858, 20.552], [1.022, 6.907, 20.552], [5.412, 8.37, 20.552], [3.461, 6.419, 20.552], [0.534, 9.346, 20.552], [2.485, 11.296, 20.552]]}, "notes_on_the_results": {"warnings": ["The first layer has been pulled out of shape. For 2 of its 4 Zn, the nearest atom of the film's other layers is 3.26 Å away, against 2.48 Å as it was laid. Parting the film just behind that layer wasn't calculated.", "The ceramic's top, from which the height is taken, is at its highest O, and 0.37 Å above the bare face's. Of the atoms in its outer 1 Å, 2 of 3 O have risen by 0.46 Å, 2 of 3 Ba have risen by 0.19 to 0.20 Å and 1 of 3 O has sunk by 0.12 Å. The rest have kept their heights within 0.1 Å."]}, "run_times": ["search of a film's placings with PET-MAD (50 atoms): 37 s on 16 vCPUs (Intel Xeon).", "r²SCAN+rVV10 relaxation of a slab, 5 runs (18 to 50 atoms): 12 to 180 s each on 16 vCPUs (AMD EPYC, Intel Xeon).", "r²SCAN+rVV10 levels of a slab (50 atoms): 50 s on 16 vCPUs (AMD EPYC)."]}